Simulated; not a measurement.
{"fragment": "H2O", "formula": "H2O", "covered_by": "CH2CHCH2*, 3 in the cell, or 2.9 a nm²", "face": "Ir(111)", "about": "Part of a network of reactions for the thermal atomic layer deposition of Ir on itself. The slab was cut from the crystal at rev-vdW-DF2's lattice (a = 3.859 Å), and is 11.1 Å thick, with its lowest 67% of atoms held. In rev-vdW-DF2's tests of this slab with Cl, CO and an adatom, a finer k-mesh than the energies' moved an energy of adsorption by up to 0.02 eV (1.0%), a wider cell (where the site was the same) by 0.05 eV (2.3%), and more held layers by 0.06 eV (2.9%), where the percentages are of those energies' mean size.", "method": "Plane-wave PAW DFT in our DFT code. rev-vdW-DF2 made the structures and vibrations, from starts that learned potentials proposed, and r²SCAN+rVV10, optB88-vdW and RPBE are single points on those structures. optB88-vdW is close kin to rev-vdW-DF2, so their agreement shows little. RPBE has no dispersion, so it binds large fragments too weakly, to the slab and to each other. A star marks what is adsorbed. Energies are electronic, with no zero-point energy unless they say so. PET-MAD ran with D3 dispersion. The slab is Ir96, with its lowest 64 atoms held, in a cell of 1.03 nm² by 27.5 Å, with a dipole correction. Its k-mesh is 2×2 shifted for structures and 3×3 shifted for energies, which are extrapolated from a Gaussian smearing of 0.2 eV. Each energy had a search for lower electronic states. rev-vdW-DF2's also tested for a magnet, and the other methods have spin only where it found one. In a bond or a structure the slab's atoms are marked (s) and the layer's (l), and z is from the slab's highest atom under the layer alone. Atoms count as bonded within 1.22 times the sum of their covalent radii plus 0.1 Å, and hollows of different stacking aren't told apart. Wavenumbers are with the slab held still, so by the reduced mass the stretch of a bond to one of its atoms is too low, by up to about half where that atom is much the lighter. The layer is held still too, so the stretch of a heavy atom's bond to one of its light atoms can be several times too low. The layer's copies are spectators, and whatever the equation names is added to them. Every structure has that same count, which stay whole on the slab but are arranged anew, and its energy is taken against the layer alone, as its own search arranged it, which needn't be the lowest way. What is added can squeeze the spectators into the rest of a small cell, which can cost more than on a wide face at this coverage. Only a metal atom that is added, bare or in a complex, may bond to spectators, and not if one of its ligands is their like. Any other bond to one counts as another species, and so as another step. Whether such a layer would form, or last at a process's temperature, isn't tested here.", "the_layer_alone_in_rev-vdW-DF2": {"copies_by_their_bonds": {"C to 1 Ir (×3)": 3}}, "known_errors": ["Against 9 binding energies of H, O and small molecules on Ru, Rh and Ir, derived from measurements, the mean absolute error was 0.33 eV (29% of the mean size) in rev-vdW-DF2, 0.49 (43%) in r²SCAN+rVV10, 0.33 (29%) in optB88-vdW and 0.29 (25%) in RPBE. In rev-vdW-DF2, all of them were too strong. RPBE's error is mostly that of NH₃ and two alkanes, which it binds too weakly or not at all. In rev-vdW-DF2, 7 differences between them of over 0.2 eV (0.61 on average) were 25% off, and 100% had the right sign. So rev-vdW-DF2 missed our pass mark (0.2 eV and 25%, with differences under 50% off and 85% right in sign). Trends between faces are barely tested. No measured case had a halogen, a precursor or a large ligand, or was on Mo or a compound.", "That check is of clean faces. Among spectators only two values were checked, water's binding among O on Ru and CO's barrier to burning among O on Rh (with 0.44 of a layer, against the measured 0.5), and the mean absolute error was 0.18 eV (20% of the mean size) in rev-vdW-DF2, 0.33 (37%) in r²SCAN+rVV10, 0.18 (21%) in optB88-vdW and 0.27 (30%) in RPBE. These are too few for a pass.", "A lower arrangement may exist. A fragment that is no step's reactant has seldom had such a start.", "Of 161 random states and tops on covered faces, a search twice as long from another seed found one lower by over 0.1 eV for 29 (18%), by 1.12 eV at most, and only a higher one for 25. It found one for 1 of the 2 that had none.", "In 14 random cases with no spin in the narrower cells, VASP's r²SCAN+rVV10 gave the saddles' heights over their two ends within 0.008 eV of this program's on average (1.0% of their mean size), and 0.04 eV at worst."], "search": "The learned potential PET-MAD relaxed 72 starts, and then 32 changes to the lowest. Another learned potential relaxed the lowest again. DFT relaxed 5 of the proposed structures.", "reaction": "H2O(g) → H2O*", "its_energy_eV": {"covered": {"rev-vdW-DF2": -0.36, "r²SCAN+rVV10": -0.47, "optB88-vdW": -0.39, "RPBE": 0.06, "range": "0.53 eV, 166% of their mean size (0.11 eV without RPBE)", "signs": "differ, but only by RPBE's"}, "clean": {"rev-vdW-DF2": -0.53, "r²SCAN+rVV10": -0.7, "optB88-vdW": -0.52, "RPBE": -0.08}}, "rise_from_the_clean_face_eV": {"rev-vdW-DF2": 0.17, "r²SCAN+rVV10": 0.23, "optB88-vdW": 0.14, "RPBE": 0.15, "range": "0.09 eV, 52% of their mean size (0.09 eV without RPBE)", "signs": "agree"}, "in_rev-vdW-DF2": {"bonded": "it lies clear of the slab", "bonded_on_the_clean_face": "O to 1 Ir", "bonds_to_the_slab_Å": "none, and the nearest contact is 2.95 Å", "own_bonds_Å": {"O1–H2": 0.98, "O1–H3": 0.98}, "bader_charge_e": -0.05, "bader_charges_e": {"O1": -1.11, "H2": 0.53, "H3": 0.53}, "work_function_eV": {"the_layer_alone": 4.14, "with_it": 4.61}, "wavenumbers_cm-1": "68i 62 90 108 258 411 1574 3532 3597", "to_the_nearest_spectators_Å": ["H3–H(l) 2.43", "H2–H(l) 2.46", "O1–H(l) 2.54"], "structure_Å": "O1 0.00 0.00 2.96; H2 0.04 -0.71 2.28; H3 -0.11 0.78 2.38; H(l) -1.93 2.39 2.46; H(l) -2.33 -1.32 2.47; H(l) 2.43 -0.11 2.23"}, "notes": ["H2O* is bound differently on the clean face (O to 1 Ir), so the two faces' values are of unlike states."], "run_times": ["a search for a fragment's layers with the learned potential PET-MAD (152 atoms): 3,305 s on 16 vCPUs (AMD EPYC).", "anneals by molecular dynamics, and relaxations with a learned potential, and not DFT (120 atoms): 92 s on one shared H100.", "relaxations with a learned potential, and not DFT, 2 runs (120 to 123 atoms): 1 to 2 s each on one shared H100.", "rev-vdW-DF2 relaxation of a slab in our DFT code, 10 runs (120 to 123 atoms): 122 to 648 s each on 16 vCPUs (AMD EPYC, Intel Xeon).", "rev-vdW-DF2 single point on a slab in our DFT code, with a search for lower electronic states, 4 runs (120 to 123 atoms): 62 to 969 s each on 16 vCPUs (AMD EPYC).", "a search for a fragment's poses with the learned potential PET-MAD (99 atoms): 118 s on 16 vCPUs (AMD EPYC).", "a search for a fragment's poses among spectators with the learned potential PET-MAD (123 atoms): 769 s on 16 vCPUs (Intel Xeon).", "r²SCAN+rVV10 single point on a slab in our DFT code, with a search for lower electronic states, 2 runs (120 to 123 atoms): 325 to 332 s each on 16 vCPUs (AMD EPYC, Intel Xeon).", "optB88-vdW single point on a slab in our DFT code, with a search for lower electronic states, 2 runs (120 to 123 atoms): 81 to 163 s each on 16 vCPUs (AMD EPYC, Intel Xeon).", "RPBE single point on a slab in our DFT code, with a search for lower electronic states, 2 runs (120 to 123 atoms): 67 to 95 s each on 16 vCPUs (AMD EPYC).", "rev-vdW-DF2 force constants of an adsorbate by finite differences in our DFT code (123 atoms): 953 s on 16 vCPUs (Intel Xeon)."]}